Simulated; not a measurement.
{"formula": "RbSbClF3", "space_group": "P-1", "property": "Bader charges", "method": {"name": "r²SCAN, with Bader's analysis of the density", "program": "our DFT code", "known_error": "In our tests on over 100 crystals, our DFT code's and VASP's mean charges of an element differed by 0.01 e in the median, and by about 0.3 e at most, in perchlorates, where our DFT code's match a calculation with all the electrons."}, "notes": ["A Bader charge is not an oxidation state: in a salt it's usually smaller, and in an alloy it also counts how the atoms share the space.", "Our own script averages the atoms' charges, and gives any maximum of the density on a bond between two like atoms of a non-metal or metalloid to those atoms.", "The values leave out spin–orbit coupling.", "The remaining notes are on the crystal's structure and ground state.", "The gap of a halide in r²SCAN is typically 25 to 35% too narrow, by our tests."], "structure": {"cell": {"a": 4.481, "b": 7.602, "c": 8.65, "alpha": 110.35, "beta": 99.69, "gamma": 103.28}, "sites": [["Rb", "2i", 0.0094, 0.1887, 0.3376], ["Sb", "2i", 0.3267, 0.6594, 0.2041], ["Cl", "2i", 0.4442, 0.2756, 0.0724], ["F", "2i", 0.2107, 0.2628, 0.7025], ["F", "2i", 0.3189, 0.6249, 0.4205], ["F", "2i", 0.4019, 0.945, 0.3131]], "relaxed_in": "r²SCAN", "starting_structure": "a calculated one from the Open Quantum Materials Database"}, "values": {"mean_charges_e": {"Rb": 0.92, "Sb": 2.11, "Cl": -0.73, "F": -0.76}, "mean_basin_volumes_Å3": {"Rb": 26.8, "Sb": 18.8, "Cl": 35.1, "F": 15.9}}, "ground_state": {"method": "r²SCAN", "program": "our DFT code", "energy_above_hull_meV_per_atom": 0, "magnetic_order": "none"}, "run_times": {"this_property": ["Our DFT code, r²SCAN single point with Bader charges (12 atoms, 168 k-points): 7 s on 16 vCPUs (AMD EPYC)."]}}